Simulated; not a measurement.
{"formula": "Ni2Al3", "space_group": "P-3m1", "property": "plasma frequency and Fermi velocity", "method": {"name": "r²SCAN", "program": "The DFT code and BoltzTraP2 26.3.1", "known_error": "In our tests on 28 metals, its plasma frequencies missed the measured ones by 13% in the median and were mostly too high, most of all in the magnets Fe and FeSn, at 1.7 and 2.6 times the measured."}, "notes": ["BoltzTraP2 interpolated the bands from 366 irreducible k-points. The sums over the Fermi surface are at 300 K, without spin–orbit coupling. The plasma frequency is Drude's, unscreened. All electrons are taken to have one mean free path λ, which isn't calculated. Correlations that make electrons heavier are left out."], "values": {"plasma_frequency_eV": 5.36, "rms_fermi_velocity_1e5_m_per_s": 7.95, "resistivity_times_mean_free_path_1e-16_ohm_m2": 14.3, "lowest_plasma_frequency_eV": 4.46, "highest_plasma_frequency_eV": 5.75, "resistivity_times_mean_free_path_along_best_axis_1e-16_ohm_m2": 12.4, "resistivity_times_mean_free_path_along_worst_axis_1e-16_ohm_m2": 20.9}, "structure": {"cell": {"a": 4.007, "c": 4.861}, "sites": [["Ni", "2d", "1/3", "2/3", 0.1463], ["Al", "1a", 0, 0, 0], ["Al", "2d", "1/3", "2/3", 0.6483]], "relaxed_in": "r²SCAN", "starting_structure": "a calculated one from the Materials Project"}, "ground_state": {"method": "r²SCAN", "program": "dft", "energy_above_hull_meV_per_atom": 0, "magnetic_order": "none"}, "notes_on_the_results": {"notes": ["The plasma frequency is 5.75 eV in the ab plane and 4.46 along c, with a root mean square of 5.36.", "The resistivity times λ is 12.4 × 10⁻¹⁶ Ω m² in the ab plane and 20.9 along c, with a harmonic mean of 14.3."]}, "run_times": {"this_property": ["r²SCAN single point with band energies, 3 runs (5 atoms, 800 k-points): from 7 s (bands at 131 k-points) to 10 s (bands at 320 k-points) on 4 vCPUs (AMD EPYC), summing to 24 s.", "BoltzTraP2, band interpolation and Boltzmann transport, 2 runs (5 atoms, 4 bands): 7 s (131 irreducible k-points) and 8 s (366 irreducible k-points) on 4 vCPUs (AMD EPYC).", "Together these used 2.6 vCPU-minutes."]}}